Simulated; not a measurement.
{"formula": "GaCr4Te8", "space_group": "F-43m", "property": "orbital make-up of the electronic states", "method": {"name": "r²SCAN+rVV10, with Löwdin's projections of the states", "program": "our DFT code", "known_error": "In our tests on 61 crystals, our DFT code and VASP agreed within 0.05 eV on a centre and 1 point on a share nine times in ten, but another choice of orbitals often changes a share by 10 to 60% of itself, and typically moves a centre by 0.1 eV, or by 0.3 for an early metal's d and 0.7 for a metal's p."}, "notes": ["Our DFT code projects the states on free atoms' orbitals, made orthogonal by Löwdin's method, and our own script averages over energy, so counts and shares are approximate.", "A shell's centre is the mean energy of the middle 80% of its filled states, over all its element's atoms, and its marks are the means around their 10% and 90% points. Its count includes its share of the bonds, so a formally empty shell has one too.", "Energies are from the Fermi level, and states are counted down to −17 eV. A shell may have gaps between its marks, so its centre is a mean and needn't be a level. Weight in a distant band can pull a mark far out, and the centre too.", "Densities of states are of both spins, and are converged to about 5%, except beside narrow peaks and in dips. Those at the Fermi level are averaged over about 0.1 eV, so beside a steep edge they take in its tail.", "The rest of the states lies in shells that aren't named, such as most elements' outer s, or in no orbital, as between the atoms. Most metals' empty p shells aren't projected on, so their neighbours' counts and shares take in part of that weight.", "These states are calculated without spin–orbit coupling, which would split Te 5p.", "The remaining notes are on the crystal's structure and ground state.", "r²SCAN+rVV10 can give a metal moments that are too large, or that the real one lacks, and can choose the wrong order."], "structure": {"cell": {"a": 11.22}, "sites": [["Ga", "4a", 0, 0, 0], ["Cr", "16e", 0.3817, 0.3817, 0.3817], ["Te", "16e", 0.1352, 0.1352, 0.1352], ["Te", "16e", 0.6212, 0.6212, 0.6212]], "relaxed_in": "r²SCAN+rVV10", "starting_structure": "a calculated one, made by putting other elements into a structure from the Materials Project or the Crystallography Open Database and relaxing it with the learned potential PET-OMat"}, "values": {"filled_shells": {"Ga 4s": {"electrons_per_atom": 1.2, "centre_eV": -7.52, "lower_mark_eV": -12.2, "upper_mark_eV": -3.6}, "Ga 4p": {"electrons_per_atom": 1.9, "centre_eV": null, "lower_mark_eV": null, "upper_mark_eV": -1.6}, "Cr 3d": {"electrons_per_atom": 4.9, "centre_eV": -2.07, "lower_mark_eV": -4.0, "upper_mark_eV": -1.0}, "Te 5s": {"electrons_per_atom": 1.8, "centre_eV": -11.12, "lower_mark_eV": -12.2, "upper_mark_eV": -8.1}, "Te 5p": {"electrons_per_atom": 4.4, "centre_eV": -2.68, "lower_mark_eV": -4.8, "upper_mark_eV": -0.9}}, "states_at_the_fermi_level_per_eV_per_atom": 0.37, "mean_states_per_eV_per_atom_in_ranges_from_the_fermi_level": {"−1.5 to 0 eV": 0.71, "−0.3 to 0 eV": 0.39, "0 to 0.3 eV": 0.23, "0 to 1.5 eV": 0.26}, "shares_at_the_fermi_level_percent": {"Te 5p": 72, "Cr 3d": 22, "Te 5s": 1, "Ga 4p": 1, "the rest": 4}, "states_at_the_fermi_level_per_eV_per_atom_of_its_element": {"Ga 4s": 0.012, "Ga 4p": 0.037, "Cr 3d": 0.27, "Te 5s": 0.006, "Te 5p": 0.44}}, "ground_state": {"method": "r²SCAN+rVV10", "program": "our DFT code", "energy_above_hull_meV_per_atom": 8, "magnetic_order": "ferromagnetic"}, "notes_on_the_results": {"notes": ["Part of Ga 4p lies far down, among the s bands, which pull its lower mark down to −11.6 eV, and can pull its centre too, which comes out at −5.34 eV, so neither is given as a value.", "Within 1.5 eV of the Fermi level the density of states, per eV and atom and averaged over about 0.1 eV, is highest (1.55) at −1.30 eV. Within 1.5 eV of the Fermi level it is lowest (0.054) at +0.50 eV."]}, "run_times": {"this_property": ["Our DFT code, r²SCAN+rVV10 single point with density of states (13 atoms, 6×6×6 k-mesh, 10×10×10 k-mesh for the density of states, spin-polarised): 70 s on 16 vCPUs (AMD EPYC)."]}}